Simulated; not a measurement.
{"series": "Mg on Ge's site in different crystals", "what_changes": "the host, in order of its band gap", "about": "These values are gathered from the members' own records, and the series may have further members that aren't given here. A pair of members is compared in the methods that have both. The methods disagree on it if two put it in opposite orders, each by more than any stated margin, and it's otherwise too close to tell if one is within that margin. Signs are counted likewise. A percentage is null where the mean size is within the margin. Agreement between methods doesn't show that they're right.", "quantities": [{"quantity": "the acceptor level, at which it turns negative, in eV above the valence-band top", "methods_and_checks": ["Each member is one guest atom in a supercell at one k-point, corrected for the cell's size, and usually by a larger cell in r²SCAN, which in narrow gaps has four. With VASP its structures were searched for in PBEsol and relaxed in r²SCAN, with rVV10 where that is named. The hybrids HSE06 and DD-RSH-CAM, in our DFT code, start mainly from those and from each other's, and r²SCAN's levels are set against HSE06's band edges, so the three aren't independent. Spin–orbit coupling is left out. Where an element has several sites, members may be on different ones. A value that isn't settled is left out, and the members' own records have further doubts. On 104 measured levels r²SCAN was 14% of the gap off on average, which passed our mark. It missed on 3d metals on a site and in Ge. On 105 measured levels HSE06 was 13% of the gap off on average, which passed our mark. It missed on 3d metals on a site, on interstitials and in Ge. On 98 measured levels DD-RSH-CAM was 16% of the gap off on average, which passed our mark. It missed on 3d metals on a site, on interstitials, in Ge, on single acceptors, on interstitial hydrogen and on 3d metals. The tests of the method as it's run here weren't blind: the calculation, and our rules for which values count, were refined after results on those cases had been seen, though nothing was fitted to them. In earlier blind tests against measurement, all three passed our mark on hydrogen and missed it on single donors, and r²SCAN passed it on 3d metals and missed it on single acceptors. A level in the gap is never negative, so the tally of signs says nothing here."], "members": [{"member": "Ge (Fd-3m)", "note": "It is probably shallower than is given in r²SCAN. A spread carrier makes it less sure in HSE06 and DD-RSH-CAM.", "r²SCAN": 0.14, "HSE06": 0.18, "DD-RSH-CAM": 0.22}, {"member": "GeTe (R3m)", "note": "None was found in each method."}, {"member": "GeSi3 (P-4m2)", "note": "A spread carrier makes it less sure in HSE06 and DD-RSH-CAM.", "r²SCAN": 0.25, "HSE06": 0.42, "DD-RSH-CAM": 0.56}, {"member": "GeSi (F-43m)", "r²SCAN": 0.42, "HSE06": 0.45, "DD-RSH-CAM": 0.47}, {"member": "GeSe (Pnma)", "note": "It is (0/−2) in r²SCAN+rVV10. None was found in HSE06 and DD-RSH-CAM.", "r²SCAN+rVV10": 1.34}, {"member": "Ge4Se3S (P-1)", "note": "None was found in each method."}, {"member": "Ge4SeS3 (P-1)", "note": "None was found in each method."}, {"member": "GeSe2 (I-42d)", "note": "It is (0/−2) in HSE06 and DD-RSH-CAM. It rests on a trapped carrier's orbital in r²SCAN+rVV10.", "r²SCAN+rVV10": 0.91, "HSE06": 1.07, "DD-RSH-CAM": 1.27}, {"member": "GeO2 (P4_2/mnm)", "note": "It isn't settled in r²SCAN.", "HSE06": 0.5, "DD-RSH-CAM": 1.71}, {"member": "GeO2 (P3_121)", "note": "It isn't settled in r²SCAN. In DD-RSH-CAM a state came from a start with a further trapped hole, which r²SCAN wasn't given.", "HSE06": 2.29, "DD-RSH-CAM": 4.04}], "agreement": {"margin": 0.05, "all methods": {"on_each_member's_sign": {"agree": 6, "disagree": 0}, "on_each_pair's_order": {"agree": 12, "disagree": 2, "too_close_to_tell": 1}}, "DD-RSH-CAM against HSE06": {"on_each_member's_sign": {"agree": 6, "disagree": 0}, "on_each_pair's_order": {"agree": 12, "disagree": 1, "too_close_to_tell": 2}, "mean_difference": 0.56, "mean_absolute_difference_as_percent_of_the_mean_size": 68.4, "mean_absolute_difference_in_changes_between_members_as_percent_of_their_mean_size": 97.4}, "r²SCAN against HSE06": {"on_each_member's_sign": {"agree": 3, "disagree": 0}, "on_each_pair's_order": {"agree": 2, "disagree": 0, "too_close_to_tell": 1}, "mean_difference": -0.08, "mean_absolute_difference_as_percent_of_the_mean_size": 22.9, "mean_absolute_difference_in_changes_between_members_as_percent_of_their_mean_size": 51.9}}}, {"quantity": "formation energy from the elements at 0 K, with the Fermi level in mid-gap, in eV", "methods_and_checks": ["The guest comes from its element at 0 K, and any atom that it replaces returns to its own, so no compound limits their chemical potentials. The Fermi level is in the middle of HSE06's gap, and each method has its own lowest charge there. The elements have r²SCAN's structures and magnetic orders in each method, but for weak moments and moves worth under 0.05 eV, and any change that r²SCAN found in a larger supercell is added in each. Unless it's noted otherwise, the r²SCAN and rev-vdW-DF2 values are VASP's, shifted by our DFT code's difference from it on single points in r²SCAN. The HSE06 value comes from the same code and supercells as its levels, with no dispersion forces. The rev-vdW-DF2 value comes from single points in VASP on r²SCAN's structures and spins, at each charge within 0.5 eV of the lowest in r²SCAN. HSE06's and rev-vdW-DF2's formation energies haven't been checked against measurements."], "members": [{"member": "Ge (Fd-3m)", "note": "The charge in mid-gap is −2 in r²SCAN, −1 in HSE06, −2 in rev-vdW-DF2.", "r²SCAN": 1.27, "HSE06": 1.5, "rev-vdW-DF2": 1.21}, {"member": "GeTe (R3m)", "r²SCAN+rVV10": -1.6, "HSE06": -1.56, "rev-vdW-DF2": -1.23}, {"member": "GeSi3 (P-4m2)", "r²SCAN": 2.64, "HSE06": 2.78, "rev-vdW-DF2": 2.42}, {"member": "GeSi (F-43m)", "r²SCAN": 2.42, "HSE06": 2.58, "rev-vdW-DF2": 2.19}, {"member": "GeSe (Pnma)", "r²SCAN+rVV10": -1.61, "HSE06": -1.57, "rev-vdW-DF2": -1.21}, {"member": "Ge4Se3S (P-1)", "r²SCAN+rVV10": -1.82, "HSE06": -1.77, "rev-vdW-DF2": -1.41}, {"member": "Ge4SeS3 (P-1)", "r²SCAN+rVV10": -1.97, "HSE06": -1.91, "rev-vdW-DF2": -1.5}, {"member": "GeSe2 (I-42d)", "r²SCAN+rVV10": -0.74, "HSE06": -0.48, "rev-vdW-DF2": -0.49}, {"member": "GeO2 (P4_2/mnm)", "r²SCAN": 0.25, "HSE06": 0.34, "rev-vdW-DF2": 0.36}, {"member": "GeO2 (P3_121)", "note": "In DD-RSH-CAM a state came from a start with a further trapped hole, which r²SCAN wasn't given.", "r²SCAN": 2.04, "HSE06": 3.04}], "agreement": {"margin": 0.1, "all methods": {"on_each_member's_sign": {"agree": 10, "disagree": 0}, "on_each_pair's_order": {"agree": 36, "disagree": 2, "too_close_to_tell": 2}}, "rev-vdW-DF2 against HSE06": {"on_each_member's_sign": {"agree": 9, "disagree": 0}, "on_each_pair's_order": {"agree": 34, "disagree": 0, "too_close_to_tell": 2}, "mean_difference": 0.0478, "mean_absolute_difference_as_percent_of_the_mean_size": 17.5, "mean_absolute_difference_in_changes_between_members_as_percent_of_their_mean_size": 17.6}, "r²SCAN against HSE06": {"on_each_member's_sign": {"agree": 5, "disagree": 0}, "on_each_pair's_order": {"agree": 8, "disagree": 2}, "mean_difference": -0.324, "mean_absolute_difference_as_percent_of_the_mean_size": 15.8, "mean_absolute_difference_in_changes_between_members_as_percent_of_their_mean_size": 28.6}, "r²SCAN+rVV10 against HSE06": {"on_each_member's_sign": {"agree": 5, "disagree": 0}, "on_each_pair's_order": {"agree": 9, "disagree": 0, "too_close_to_tell": 1}, "mean_difference": -0.09, "mean_absolute_difference_as_percent_of_the_mean_size": 6.2, "mean_absolute_difference_in_changes_between_members_as_percent_of_their_mean_size": 15.0}}}]}